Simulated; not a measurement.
{"formula": "Mn5VCl12", "space_group": "C2/m", "property": "relaxed structure and formation energy", "method": {"name": "r²SCAN+U+rVV10 (U = 1.7 eV on Mn and 1 eV on V)", "program": "dft", "known_error": "On oxides and halides with a U in our tests, it missed measured formation enthalpies by 0.03 eV per atom and volumes by 2% on average. Its competing phases and elements may have used any of our builds. Put on one zero, their energies agreed within 0.13 meV per atom in nine of ten, but about one magnetic run in fifty ended in another state."}, "notes": ["A learned potential took the relaxation's first steps, and DFT finished it. No distortion of lower symmetry was looked for, except any that an order of spins or orbitals brings, so the crystal may be unstable against one.", "The hull is built from a list of measured and predicted phases of these elements, in the same method. Most of those were relaxed by a learned potential and then loosely by DFT, which in a few left the potential's cell as it was.", "The energies of the metals with a U, and of O₂, F₂ and Cl₂, each have a shift that is fitted to measured formation enthalpies.", "A label such as Mn1 counts that element's sites, in the structure's order.", "The formation energy is relative to Mn's fitted energy, V's fitted energy and Cl₂'s fitted energy.", "Our list of phases has no other structure of this formula, so none was compared.", "In our tests on five chlorides and bromides, the gap in r²SCAN with a U was up to 1.5 eV too narrow.", "r²SCAN+U+rVV10 can choose the wrong magnetic order, or give one to a crystal that really has none."], "caution": "Some of these results are doubtful; see the notes after them.", "values": {"formation_energy_eV_per_atom": -1.633, "energy_above_hull_meV_per_atom": 0, "band_gap_eV": 2.85, "density_g_per_cm3": 3.06, "volume_Å3_per_atom": 22.62, "magnetic_order": "ferrimagnetic", "kind_of_order_is_decided_in_this_method": false, "net_moment_μB_per_formula_unit": 8.0, "dimensions_of_bonding": 2, "is_polar": false, "nearest_neighbours_Å": {"V–Cl": 2.5, "Mn–Cl": 2.54}, "neighbours": {"Mn1, Mn2 and Mn3": "6 Cl at 2.54 Å [MnCl₆ octahedron, angles 86 to 93°]", "V": "6 Cl at 2.50 Å [VCl₆ octahedron]", "Cl1 and Cl3": "1 V at 2.50 Å and 2 Mn at 2.54 Å", "Cl2 and Cl4": "3 Mn at 2.54 Å"}, "shortest_distances_of_other_pairs_Å": {"Mn–Mn": 3.67, "Mn–V": 3.67}, "lowest_mixture_of_other_formulas": [{"formula": "MnCl2", "space_group": "R-3m", "share_of_atoms": 0.833, "formation_energy_eV_per_atom": -1.635, "structure_is_from": "the Materials Project"}, {"formula": "VCl2", "space_group": "P-3m1", "share_of_atoms": 0.167, "formation_energy_eV_per_atom": -1.623, "structure_is_from": "the Materials Project"}], "energy_above_that_mixture_meV_per_atom": 0}, "structure": {"cell": {"a": 6.357, "b": 11.011, "c": 11.826, "beta": 100.32}, "sites": [["Mn", "2a", 0, 0, 0], ["Mn", "4g", 0, 0.3333, 0], ["Mn", "4h", 0, 0.1667, 0.5], ["V", "2d", 0, 0.5, 0.5], ["Cl", "4i", 0.2113, 0, 0.619], ["Cl", "4i", 0.3733, 0, 0.1202], ["Cl", "8j", 0.2038, 0.3358, 0.619], ["Cl", "8j", 0.1265, 0.1667, 0.8795]], "relaxed_in": "r²SCAN+U+rVV10 (U = 1.7 eV on Mn and 1 eV on V)", "before_relaxation": {"source": "a guess, made by putting other elements into another crystal's structure, and relaxing or resizing it with learned potentials", "space_group": "C2/m", "cell": {"a": 6.412, "b": 11.118, "c": 13.055, "beta": 90.08}, "sites": [["Mn", "2a", 0, 0, 0], ["Mn", "4g", 0, 0.3333, 0], ["Mn", "4h", 0, 0.1667, 0.5], ["V", "2d", 0, 0.5, 0.5], ["Cl", "4i", 0.1716, 0, 0.6043], ["Cl", "4i", 0.3335, 0, 0.1057], ["Cl", "8j", 0.1643, 0.3358, 0.6044], ["Cl", "8j", 0.1664, 0.1667, 0.894]]}}, "notes_on_the_results": {"notes": ["Through their 6 Cl, Mn1 and Mn2 each share edges with 6 Mn. Through its 6 Cl, Mn3 shares edges with 3 Mn and 3 V. Through its 6 Cl, V shares edges with 6 Mn.", "The strongest bonds, judged by their lengths, form layers, and the shortest contact between those is Cl–Cl at 3.68 Å.", "The magnetic order is undecided, since the lowest states are too close to rank with confidence.", "Occupations of the d shells' natural orbitals, out of 1 for each spin, with U = 1.7 eV on Mn and 1 eV on V: Mn1, majority 1.00 × 5 and minority 0.10 × 2, 0.02 × 3; Mn2, majority 1.00 × 5 and minority 0.10 × 2, 0.02 × 3; Mn3, majority 1.00 × 5 and minority 0.10 × 2, 0.02 × 3; V, majority 0.99 × 3, 0.16 × 2 and minority 0.13 × 2, 0.03 × 3.", "Whether the band gap is direct is left open, since the calculated cell is nearly 3 copies of a smaller one, whose bands it folds together."]}, "run_times": {"relaxation_and_ground_state": ["The learned potential PET-OMat, first guess at the structure, which DFT may not use (18 atoms): 12 s on 4 vCPUs (AMD EPYC).", "r²SCAN+U+rVV10 single point, 32 runs (spin-polarised): from 7 s (36 atoms, 8 k-points, light settings) to 30 s (18 atoms, 48 k-points, light settings) on 16 vCPUs (Intel Xeon), summing to 7.4 min.", "r²SCAN+U+rVV10 single point, 22 runs (18 atoms, spin-polarised, light settings): from 21 s to 34 s (both of those: 18 k-points) on 4 vCPUs (Intel Xeon), summing to 10 min.", "r²SCAN+U+rVV10 relaxation, 6 runs (spin-polarised): from 14 s (18 atoms, 24 k-points, 2 steps) to 74 s (36 atoms, 48 k-points, 4 steps) on 16 vCPUs (Intel Xeon), summing to 4.0 min.", "r²SCAN+U+rVV10 single point with band energies, 2 runs (18 atoms, 96 k-points, spin-polarised): 53 s (bands at 64 k-points) and 56 s (bands at 68 k-points) on 16 vCPUs (Intel Xeon).", "Together these used 4.2 vCPU-hours."]}}